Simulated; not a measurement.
{"formula": "Ca2Pt4Zn5", "space_group": "Fmmm", "property": "electric field gradients and quadrupole couplings", "method": {"name": "r²SCAN", "program": "dft", "known_error": "These runs use's own PAW data, which differ from the ground state's."}, "notes": ["The gradients are for atoms at rest. Vzz is the tensor's principal value of largest size. A coupling is the size of eQVzz/h, for the isotope's tabulated quadrupole moment Q (Stone, IAEA, INDC(NDS)-0833, 2021). A site's number counts its element's sites in the structure's order.", "Spin–orbit coupling is left out, which can move the gradients at and beside Pt. In our tests it moved some heavy elements' by next to nothing, and Bi's in Bi₂Se₃ by over half.", "We haven't compared a gradient at Pt with measurement, so the known error doesn't cover it."], "caution": "Some of these results are doubtful; see the notes after them.", "structure": {"cell": {"a": 5.377, "b": 9.462, "c": 15.873}, "sites": [["Ca", "8i", 0, 0, 0.3503], ["Pt", "16m", 0, 0.1554, 0.1272], ["Zn", "4a", 0, 0, 0], ["Zn", "8e", 0.25, 0.25, 0], ["Zn", "8f", 0.25, 0.25, 0.25]], "relaxed_in": "r²SCAN", "starting_structure": "a calculated one from the Alexandria database"}, "values": {"sites": {"Ca": {"Vzz_1e21_V_per_m2": 5.07, "asymmetry": 0.31, "isotope": "43Ca", "quadrupole_coupling_size_MHz": 5.0, "highest_NQR_line_MHz": 1.06}, "Pt": {"Vzz_1e21_V_per_m2": -8.56, "asymmetry": 0.05, "Vzz_axis": "at 29° to its shortest bond (to Zn)"}, "Zn1": {"Vzz_1e21_V_per_m2": 11.0, "asymmetry": 0.37, "isotope": "67Zn", "quadrupole_coupling_size_MHz": 32.4, "highest_NQR_line_MHz": 9.48}, "Zn2": {"Vzz_1e21_V_per_m2": 9.3, "asymmetry": 0.09, "isotope": "67Zn", "quadrupole_coupling_size_MHz": 27.4, "highest_NQR_line_MHz": 8.21}, "Zn3": {"Vzz_1e21_V_per_m2": 6.46, "asymmetry": 0.59, "isotope": "67Zn", "quadrupole_coupling_size_MHz": 19.1, "highest_NQR_line_MHz": 5.4}}}, "ground_state": {"method": "r²SCAN", "program": "dft", "energy_above_hull_meV_per_atom": 74, "magnetic_order": "none"}, "notes_on_the_results": {"notes": ["Among the atoms of Pt, Vzz lies along 2 different directions.", "By Löwdin's projections in the DFT code, Pt's d orbitals hold 9.34 electrons, and dxy + dx²−y² − (dxz + dyz)/2 − dz² is 0.00, with z along the axis of Vzz. These counts move charge from anions to cations, so they compare only between sites with like neighbours, and to about 0.03 electron. A positive imbalance makes Vzz more positive, but uneven p orbitals, which aren't counted, often outweigh it.", "The gradient at Pt is what is left of large parts that cancel.", "At Ca, Zn1, Zn2 and Zn3, a coarser mesh of k-points may change the gradient by up to a quarter, or by 0.04 × 10²¹ V/m² where it is small."]}, "run_times": {"this_property": ["r²SCAN single point with electric field gradients (11 atoms, 1,029 k-points): 88 s on 4 vCPUs (Intel Xeon).", "r²SCAN single point with electric field gradients on a coarser k-mesh as a check (11 atoms, 480 k-points): 71 s on 4 vCPUs (Intel Xeon).", "r²SCAN single point (11 atoms, 480 k-points): 41 s on 4 vCPUs (AMD EPYC).", "Together these used 13 vCPU-minutes."]}}